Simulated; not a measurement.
{"formula": "Co3Al", "space_group": "Pmmn", "property": "magnetic moments under pressure", "method": {"name": "r²SCAN, from cells of slightly less and more volume with the shape and atoms relaxed, at 0 K", "program": "dft", "known_error": "In our tests of r²SCAN on three strongly magnetic metals, the net moment's fall with pressure was within 12% of the measured one in two of them, but three times too small in YFe₂, and in 29 crystals whose d ln m/d ln V was 1 or more, another meta-GGA found no magnetic order in half, and typically differed by a factor of two in the rest."}, "notes": ["The remaining notes are on the crystal's structure and ground state.", "r²SCAN puts the magnetic metals Cr, Fe and Co too low in energy beside many of their compounds, so one that has been made can seem unstable, most of all where that element is among its competing phases.", "r²SCAN can give a metal moments that are too large, or that the real one lacks, and can choose the wrong order."], "caution": "Some of these results are doubtful; see the notes after them.", "values": {"log_moment_slope_with_log_volume": 0.89, "hydrostatic_bulk_modulus_GPa": 183}, "structure": {"origin_choice": 2, "cell": {"a": 4.167, "b": 4.927, "c": 4.401}, "sites": [["Co", "2a", 0.25, 0.25, 0.164], ["Co", "4e", 0.25, 0.0047, 0.6597], ["Al", "2b", 0.25, 0.75, 0.1598]], "relaxed_in": "r²SCAN", "starting_structure": "a calculated one from the Alexandria database"}, "ground_state": {"method": "r²SCAN", "program": "dft", "energy_above_hull_meV_per_atom": 132, "magnetic_order": "ferromagnetic"}, "notes_on_the_results": {"notes": ["With 2% less and more volume (steps of 0.02 in ln V), and the shape and atoms relaxed, in the same magnetic order, the pressure changes by +3.82 and −3.51 GPa, which is a bulk modulus of 183 GPa. Each 1% of volume changes a by 0.37%, b by 0.21% and c by 0.42%.", "The integral of the spin density's size, which is 1.39 μB per atom, changes by −1.80% when squeezed and by +1.74% when stretched, so d ln m/d ln V is 0.89. The net moment changes by −0.084 and +0.080 μB per formula unit.", "Its elastic constants didn't settle whether the structure is mechanically stable, and these results are for it with its symmetry kept.", "The remaining notes are on the crystal's structure and ground state.", "Another structure of this formula, one built by analogy with a form of Fe₃Al, in space group Fm-3m, lies 88 meV per atom below the crystal."]}, "run_times": {"this_property": ["r²SCAN relaxation in a fixed cell, 8 runs (8 atoms, 1,008 k-points, spin-polarised): from 13 s (1 step) to 43 s (4 steps) on 16 vCPUs (Intel Xeon), summing to 3.5 min."]}}